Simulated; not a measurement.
{"formula": "CsFe2F6", "space_group": "Pnma", "property": "magnetic ordering temperature, exchange couplings and magnons", "method": {"name": "r²SCAN+U (U = 2.5 eV on Fe) fit to collinear orders' energies, with a classical Monte Carlo", "program": "The DFT code and UppASD 6.0.2", "known_error": "On oxides and fluorides with a U it was mostly too low, and came within a quarter of the measured ordering temperature for 7 of 9 in our first test but only 1 of 11 in a second, where it gave 0.1 to 2 times the measured one, and it was far too high for a ferromagnetic iodide."}, "notes": ["These values belong to the calculated collinear order, which may well not be the real one, and another order would have others.", "The couplings are from the energies of collinear orders, with the relaxed crystal held. 12 runs were made, in cells of up to 72 atoms. The k-meshes have 16 to 36 points.", "The model leaves out anisotropy, which can hold a collinear order against a small gain.", "The Curie–Weiss temperature is much rougher than an ordering temperature, and can have the wrong sign where couplings compete.", "A coupling's neighbours are the number of such pairs that an atom of its first site has, on average.", "With a U the couplings and magnons may still be too strong. Classical spins order too low, which can hide that in the temperature.", "An element's sites are numbered as they come in the structure.", "The remaining notes are on the crystal's structure and ground state.", "In our tests on five chlorides and bromides, the gap in r²SCAN with a U was up to 1.5 eV too narrow. We have tested no fluoride, whose gap may be several eV too narrow.", "r²SCAN+U can choose the wrong magnetic order, or give one to a crystal that really has none."], "caution": "Some of these results are doubtful; see the notes after them.", "values": {"neel_temperature_K": null, "mean_field_temperature_K": null, "curie_weiss_temperature_K": -199, "model_keeps_the_order": false, "magnon_bandwidth_meV": null, "mean_spins_with_what_they_induce_μB": {"Fe1": 5.0, "Fe2": 4.0}, "chief_couplings": [{"pair": "Fe2–Fe2", "distance_Å": 3.61, "neighbours": 2, "spins": "opposed", "J_meV": -6.0}, {"pair": "Fe2–Fe2", "distance_Å": 6.43, "neighbours": 4, "spins": "parallel", "J_meV": -0.04}, {"pair": "Fe1–Fe2", "distance_Å": 3.68, "neighbours": 2, "spins": "half opposed", "J_meV": -5.0}, {"pair": "Fe1–Fe2", "distance_Å": 3.7, "neighbours": 2, "spins": "half opposed", "J_meV": -7.6}, {"pair": "Fe1–Fe2", "distance_Å": 6.01, "neighbours": 2, "spins": "half opposed", "J_meV": -0.08}, {"pair": "Fe1–Fe1", "distance_Å": 3.76, "neighbours": 2, "spins": "opposed", "J_meV": -17.8}, {"pair": "Fe1–Fe1", "distance_Å": 6.32, "neighbours": 4, "spins": "opposed", "J_meV": -0.06}]}, "structure": {"cell": {"a": 7.196, "b": 7.512, "c": 10.401}, "sites": [["Cs", "4c", 0.0132, 0.25, 0.373], ["Fe", "4a", 0, 0, 0], ["Fe", "4c", 0.2161, 0.25, 0.7355], ["F", "4c", 0.0497, 0.25, 0.0438], ["F", "4c", 0.4538, 0.25, 0.8303], ["F", "8d", 0.142, 0.0213, 0.8442], ["F", "8d", 0.2244, 0.5611, 0.0911]], "relaxed_in": "r²SCAN+U (U = 2.5 eV on Fe)", "starting_structure": "a measured one from the Crystallography Open Database"}, "ground_state": {"method": "r²SCAN+U", "program": "dft", "energy_above_hull_meV_per_atom": 0, "magnetic_order": "antiferromagnetic"}, "notes_on_the_results": {"notes": ["They are fitted to E = −Σ J e·e over pairs of unit vectors, so a positive J favours parallel spins. There are 7 couplings, out to 6.4 Å, which take in those of longer bonds. The fit misses the energies by 0.03 meV per spin, where those energies span 37 meV per spin.", "All of one atom's couplings add up to: Fe1 +35.9, Fe2 +11.8 meV. In such a sum each counts as positive where it favours this order. In the model, parallel spins lie 37 meV per spin above this order, with the structure held.", "Cooled in UppASD, the model ends in a spiral or canted state, 0.18 meV per spin below this order. That gain is 1.5% of the cooled state's energy. In that state the Fe1–Fe2 pairs at 3.70 Å that are parallel in this order have a mean cosine of −0.07, and the Fe1–Fe2 pairs at 3.70 Å that are opposed in this order have a mean cosine of −0.08.", "In a classical Monte Carlo (UppASD) the cooled state orders at 10 K, against 139 K in mean field. Since that state isn't the collinear order that was calculated, neither of its temperatures is given as a value. Many other orders have almost the same energy, and the order in which the simulated sample began may only be frozen in, so the Monte Carlo's figure is an upper bound.", "With the same couplings, quantum spins that all had one S would have mean-field and Curie–Weiss temperatures (S + 1)/S times as large as these classical ones. But the model's moments differ in size, and if the real spins do too, no such factor holds."]}, "run_times": {"this_property": ["r²SCAN+U single point, 12 runs (spin-polarised): from 22 s (36 atoms, 36 k-points) to 67 s (72 atoms, 16 k-points) on 16 vCPUs (AMD EPYC), summing to 8.9 min.", "UppASD, classical Heisenberg Monte Carlo temperature scan with the model's ground state (8 spins and 48 couplings per cell, supercells of some thousands of spins): 61 s on 16 vCPUs (AMD EPYC).", "Together these used 2.6 vCPU-hours."]}}